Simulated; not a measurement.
{"formula": "Ag7PS6", "space_group": "P2_13", "property": "point defect", "of": {"defect": "Br on S's site", "site": ["S", "4a", 0.9655, 0.9655, 0.9655]}, "method": {"name": "r²SCAN supercell at one k-point, searched from several starting structures in PBEsol, corrected for its size, and set against HSE06's band edges", "program": "VASP 6.6.1, with our DFT code for the band edges and the permittivity, and pydefect 0.10.1 for the correction"}, "notes": ["Only the nearest neighbours are listed, so longer bonds may be left out.", "The remaining notes are on the crystal's structure and ground state.", "r²SCAN puts Cu's and Ag's filled d levels too high, so such a compound's gap is typically 0.6 to 1.1 eV too narrow, and can close."], "caution": "Some of these results are doubtful; see the notes after them.", "values": {"host_band_gap_eV": 1.97, "stable_charges": [1, -1], "transition_levels": [{"charges": "+1/-1", "above_valence_band_eV": 1.83, "below_conduction_band_eV": 0.13}], "formation_energy_with_fermi_level_at_valence_band_top_eV": {"+1": -0.72, "-1": 2.95}, "formation_energy_with_fermi_level_in_mid_gap_eV": 0.27, "growth_for_these_energies": {"favours_the_defect": "most", "chemical_potentials_from_elements_at_0_K_eV": {"Br": -1.08, "S": -0.46}, "in_equilibrium_with": ["elemental Ag", "Br₂ gas at 1000 K and 1 bar", "solid Ag₃PS₄ from the Materials Project"]}}, "structure": {"cell": {"a": 10.433}, "sites": [["Ag", "4a", 0.0983, 0.0983, 0.0983], ["Ag", "12b", 0.016, 0.3499, 0.3226], ["Ag", "12b", 0.0265, 0.762, 0.7608], ["P", "4a", 0.4982, 0.4982, 0.4982], ["S", "4a", 0.2317, 0.2317, 0.2317], ["S", "4a", 0.6132, 0.6132, 0.6132], ["S", "4a", 0.9655, 0.9655, 0.9655], ["S", "12b", 0.1065, 0.6219, 0.1153]], "relaxed_in": "r²SCAN", "starting_structure": "a calculated one from the Materials Project"}, "ground_state": {"method": "r²SCAN", "program": "our DFT code", "energy_above_hull_meV_per_atom": 0, "magnetic_order": "none"}, "notes_on_the_results": {"notes": ["Charges from +1 to −1 were calculated, in a supercell of 56 atoms whose images lie 10.4 Å apart. There, at one mean-value k-point, away from Γ, VASP relaxed 14 defect structures with PBEsol, and then, with r²SCAN, the best at each charge that the defect held. A relaxation stops, often at its first step in the second functional, once it is predicted to gain under 4 meV more in the first or 8 meV in the second, and that gain is counted. One that runs out of steps may have up to 50 meV left. The size correction (after Kumagai and Oba) uses a static permittivity of 15.8. Of three sites it is on the one that is lowest at a charge of +1, by 0.44 and 0.84 eV in PBEsol. Its other charges were started only there, and on another site its levels may differ. Of the four sites that S has, only three were calculated.", "Aligned by the mean electrostatic potential, HSE06's valence-band top lies 0.50 eV below r²SCAN's, and its conduction-band bottom 0.15 eV above r²SCAN's, whose gap is 1.32 eV with the supercell's settings. Unless it is said below, a deep level stays put while those edges move, so its depth changes by that edge's shift.", "The level (+1/−1) takes more than one electron at once (negative U), and there the charge 0 lies 0.12 eV higher by a hydrogen-like estimate.", "At a charge of +1, it has 3 Ag at 2.58 to 2.97 Å, where S had 4 Ag at 2.40 to 2.53 Å (of which 1 Ag is now 3.64 Å away), and lies 0.3 Å off the site, and 2 Ag atoms have moved 1.0 to 1.2 Å off their sites. At a charge of −1, it has 3 Ag at 2.70 to 2.95 Å, where S had 4 Ag at 2.40 to 2.53 Å (of which 1 Ag is now 3.59 Å away), and lies 0.4 Å off the site, and one Ag atom has moved 1.4 Å off its site.", "At a charge of −1 at least one starting structure didn't settle, or rearranged the whole cell, and is left out.", "Br₂ is taken as no richer than at 1000 K and 1 bar, and all else is at 0 K. With the Fermi level less than 0.72 eV above the valence-band top its energy is below zero, so it would form until it had pushed the Fermi level back."], "on_the_method": {"known_error": "Twenty donors' levels were 0.15 eV from measured ones on average, but the seven deeper than 0.1 eV were 0.4 off and the worst 1.4; formation energies were 0.5 eV off for Schottky and Frenkel pairs, nearly all in halides, and a like calculation of neutral oxygen vacancies was 0.8 eV off."}}, "run_times": {"this_property": ["Our DFT code, r²SCAN single point (56 atoms, 3×3×3 k-mesh): 22 s on 16 vCPUs (AMD EPYC).", "Our DFT code, HSE06 single point with band energies (56 atoms, 4 k-points, bands at 2 k-points): 5.5 min on 32 vCPUs (AMD EPYC).", "Our DFT code, r²SCAN single point with band energies (56 atoms, 3×3×3 k-mesh, bands at 4 k-points): 27 s on 16 vCPUs (AMD EPYC).", "Our DFT code, r²SCAN DFPT Γ-point phonons, permittivity and Born charges with their ground state (56 atoms, 3×3×3 k-mesh, further k-points of its own for the field's response): 13 min on 16 vCPUs (AMD EPYC).", "Our DFT code, r²SCAN DFPT Γ-point phonons with their ground state (56 atoms, 5×5×5 k-mesh): 32 min on 16 vCPUs (AMD EPYC).", "pydefect, finite-size charge corrections, 13 runs: 2 to 3 s each on 4 vCPUs, summing to 28 s.", "Its runs, timed or not, include those on the perfect crystal, and any on an element, but not those behind its hull of competing phases."]}}